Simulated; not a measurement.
{"formula": "Cs4Ag2BiSb", "space_group": "Amm2", "property": "effective masses", "method": {"name": "r²SCAN+rVV10 without spin–orbit coupling or phonons, as the bare bands' conductivity masses, averaged over each edge's carriers at 300 K", "program": "The DFT code and BoltzTraP2 26.3.1", "known_error": "Without spin–orbit coupling, masses in compounds of Tl, Pb, Bi, Po or At can be far off, and in our tests on two lead chalcogenides were about four times the measured ones or more."}, "notes": ["A carrier's mass is the harmonic mean over directions.", "The distance to the next band is the least at one k-point, among the states within 0.1 eV of the edge.", "Spin–orbit coupling on its heavy atoms can change the masses markedly.", "Coordinates of k are in the reciprocal axes of the conventional cell.", "The remaining notes are on the crystal's structure and ground state.", "The gap in r²SCAN+rVV10 is typically 20 to 30% too narrow, by our tests.", "With spin–orbit coupling a gap in r²SCAN+rVV10 is usually too narrow, so it needn't be nearer the real one than the gap without."], "caution": "Some of these results are doubtful; see the notes after them.", "structure": {"cell": {"a": 6.797, "b": 11.607, "c": 8.452}, "sites": [["Cs", "4d", 0, 0.1669, 0], ["Cs", "4e", 0.5, 0.1709, 0.3153], ["Ag", "4c", 0.2621, 0, 0.663], ["Bi", "2a", 0, 0, 0.4128], ["Sb", "2b", 0.5, 0, 0.9169]], "relaxed_in": "r²SCAN+rVV10", "starting_structure": "a calculated one from the Open Quantum Materials Database"}, "values": {"electron_mass_mₑ": 0.47, "electron_masses_by_direction_mₑ": {"along c": 0.43, "along a": 0.44, "along b": 0.58}, "electron_density_of_states_mass_mₑ": 0.78, "effective_density_of_conduction_states_at_300_K_per_cm3": 1.7e+19, "conduction_bottom_at": "zone-boundary point k = (0, 0.5, 0.5)", "distance_to_the_next_conduction_band_eV": 0.03, "hole_mass_mₑ": 2.7, "hole_masses_by_direction_mₑ": {"along b": 1.8, "along c": 3.5, "along a": 3.7}, "hole_density_of_states_mass_mₑ": 3.3, "effective_density_of_valence_states_at_300_K_per_cm3": 1.5e+20, "valence_top_at": "Γ", "distance_to_the_next_valence_band_eV": 0.15}, "ground_state": {"method": "r²SCAN+rVV10", "program": "dft", "energy_above_hull_meV_per_atom": 0, "magnetic_order": "none"}, "notes_on_the_results": {"notes": ["HSE06 puts the conduction bottom at Γ, so the electrons' masses may differ from these.", "With spin–orbit coupling the valence top is at a point near k = (0.41, 0, 0.42), so the holes' masses may differ from these."]}, "run_times": {"this_property": ["r²SCAN+rVV10 single point with band energies (8 atoms, 36 k-points, bands at 36 k-points): 50 s on 4 vCPUs (Intel Xeon).", "r²SCAN+rVV10 single point with band energies, 5 runs (8 atoms, 36 k-points): from 15 s (bands at 110 k-points) to 38 s (bands at 212 k-points) on 16 vCPUs, summing to 2.4 min.", "BoltzTraP2, band interpolation and Boltzmann transport (8 atoms, 6 bands, 579 irreducible k-points): 11 s on 4 vCPUs (Intel Xeon).", "Together these used 43 vCPU-minutes."]}}